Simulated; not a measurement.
{"formula": "CaWO4", "space_group": "I4_1/a", "property": "the elastic constants, and the bulk, shear and Young's moduli", "method": {"name": "small strains, starting from the crystal as relaxed in PBE+U (U = 6.2 eV on W)", "program": "our DFT code", "run_in": "PBE+U", "as_run": ["Our DFT code strained the relaxed crystal, in PBE+U."], "in_general": "The cell is strained slightly along each independent direction, its atoms are relaxed, and the elastic constants are read from the stresses, in the ground state's own method and magnetic order. The moduli are Hill's means for a dense polycrystal at 0 K. They say how a perfect crystal gives at first, and nothing of when it yields or breaks. Our DFT code, VASP or ABINIT gives the forces and stresses, and our own scripts fit the constants to them. Outside our DFT code they also relax the atoms, and they correct VASP's stress for its cutoff."}, "notes": ["Our DFT code strained the relaxed crystal, in PBE+U."], "values": {"bulk_modulus_in_GPa": 72, "shear_modulus_in_GPa": 32, "Young's_modulus_in_GPa": 83}, "structure": {"origin_choice": 2, "cell": {"a": 5.309, "c": 11.503}, "sites": [["Ca", "4a", 0, 0.25, 0.125], ["W", "4b", 0, 0.25, 0.625], ["O", "16f", 0.1516, 0.0085, 0.7103]], "relaxed_in": "PBE+U (U = 6.2 eV on W)", "starting_structure": "a measured one from the Crystallography Open Database"}, "notes_on_the_results": {"notes": ["Elastic constants in GPa (atoms relaxed under strains of about 1%, x along a and y in the plane of a and b): C₁₁ = 130, C₁₂ = 52.9, C₁₃ = 43.5, C₃₃ = 114, C₄₄ = 26.8, C₆₆ = 33.8, C₁₆ = −13.0.", "A polycrystal, by Hill's mean: bulk modulus 72.4 GPa, shear modulus 31.8 GPa, Young's modulus 83.3 GPa, Poisson's ratio 0.31."]}, "run_times": {"this_calculation": ["Our DFT code, PBE+U relaxation in a fixed cell for the elastic constants, 4 runs (12 atoms, 128 k-points): from 28 s (5 steps) to 70 s (6 steps) on 16 vCPUs (Intel Xeon), summing to 3.0 min.", "Our DFT code, PBE+U relaxation in a fixed cell for the elastic constants (12 atoms, 128 k-points, 2 steps): 11 s on 4 vCPUs (Intel Xeon).", "Together these used 48 vCPU-minutes."]}}